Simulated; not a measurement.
{"formula": "La2Pd5Cu5", "space_group": "Pmmm", "property": "plasma frequency and Fermi velocity", "method": {"name": "r²SCAN", "program": "The DFT code and BoltzTraP2 26.3.1", "known_error": "In our tests on 28 metals, its plasma frequencies missed the measured ones by 13% in the median and were mostly too high, most of all in the magnets Fe and FeSn, at 1.7 and 2.6 times the measured."}, "notes": ["BoltzTraP2 interpolated the bands from 448 irreducible k-points. The sums over the Fermi surface are at 300 K, without spin–orbit coupling. The plasma frequency is Drude's, unscreened. All electrons are taken to have one mean free path λ, which isn't calculated. Correlations that make electrons heavier are left out."], "structure": {"cell": {"a": 4.325, "b": 5.119, "c": 9.156}, "sites": [["La", "1a", 0, 0, 0], ["La", "1g", 0, 0.5, 0.5], ["Pd", "1d", 0.5, 0, 0.5], ["Pd", "2q", 0, 0, 0.3207], ["Pd", "2r", 0, 0.5, 0.1651], ["Cu", "1f", 0.5, 0.5, 0], ["Cu", "4v", 0.5, 0.2507, 0.2436]], "relaxed_in": "r²SCAN", "starting_structure": "a calculated one from the Alexandria database"}, "values": {"plasma_frequency_eV": 4.22, "rms_fermi_velocity_1e5_m_per_s": 6.28, "resistivity_times_mean_free_path_1e-16_ohm_m2": 18.0, "lowest_plasma_frequency_eV": 3.74, "highest_plasma_frequency_eV": 4.54, "resistivity_times_mean_free_path_along_best_axis_1e-16_ohm_m2": 16.5, "resistivity_times_mean_free_path_along_worst_axis_1e-16_ohm_m2": 21.9}, "ground_state": {"method": "r²SCAN", "program": "dft", "energy_above_hull_meV_per_atom": 9, "magnetic_order": "none"}, "notes_on_the_results": {"notes": ["The plasma frequency is 4.54 eV along a, 4.33 along b and 3.74 along c, with a root mean square of 4.22.", "The resistivity times λ is 16.5 × 10⁻¹⁶ Ω m² along a, 16.7 along b and 21.9 along c, with a harmonic mean of 18.0."]}, "run_times": {"this_property": ["r²SCAN single point with band energies, 5 runs (12 atoms, 252 k-points): from 17 s (bands at 80 k-points) to 63 s (bands at 320 k-points) on 16 vCPUs, summing to 3.5 min.", "BoltzTraP2, band interpolation and Boltzmann transport, 3 runs (12 atoms): from 5 s (6 bands, 448 irreducible k-points) to 6 s (5 bands, 180 irreducible k-points) on 4 vCPUs (Intel Xeon), summing to 17 s.", "Together these used 58 vCPU-minutes."]}}